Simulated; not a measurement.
{"formula": "Ba3Zr2S7", "space_group": "P4_2/mnm", "property": "relaxed structure and ground state", "method": {"name": "LAK", "program": "VASP 6.6.1", "in_general": "The crystal is relaxed with density functional theory in VASP, a plane-wave PAW code, using LAK, a meta-GGA functional, with spin. DFT starts from a learned potential's guess (PET-MAD or PET-OMat) where that lies near the starting structure, and from the starting structure too where the guess goes far. A few collinear magnetic orders are tried wherever a moment survives, and the relaxation keeps the starting symmetry unless such an order lowers it. All this is at 0 K, for perfectly ordered crystals, without zero-point energy, spin–orbit coupling, a Hubbard U or long-range dispersion forces. VASP gives the energies, forces and stresses, and our own optimiser moves the atoms and the cell, with the stress corrected for the finite cutoff."}, "structure": {"cell": {"a": 7.194, "c": 25.67}, "sites": [["Ba", "4f", 0.2467, 0.2467, 0], ["Ba", "8j", 0.2642, 0.2642, 0.182], ["Zr", "8j", 0.2512, 0.2512, 0.4003], ["S", "4e", 0, 0, 0.1131], ["S", "4e", 0, 0, 0.4179], ["S", "4g", 0.2054, 0.7946, 0], ["S", "8h", 0, 0.5, 0.0959], ["S", "8j", 0.2156, 0.2156, 0.3024]], "relaxed_in": "LAK", "starting_structure": "a measured one from the Crystallography Open Database", "before_relaxation": {"space_group": "P4_2/mnm", "cell": {"a": 7.057, "c": 25.371}, "sites": [["Ba", "4f", 0.2462, 0.2462, 0], ["Ba", "8j", 0.2605, 0.2605, 0.1815], ["Zr", "8j", 0.2503, 0.2503, 0.4002], ["S", "4e", 0, 0, 0.1089], ["S", "4e", 0, 0, 0.4159], ["S", "4g", 0.2141, 0.7859, 0], ["S", "8h", 0, 0.5, 0.0955], ["S", "8j", 0.2218, 0.2218, 0.302]]}}, "values": {"volume_Å3_per_atom": 27.68, "density_g_per_cm3": 4.09, "formation_energy_eV_per_atom": -2.182, "band_gap_eV": 1.36, "least_direct_gap_eV": 1.43, "magnetic_order": "none"}, "measured": ["Measured at 153 K: a = 7.057 Å and c = 25.371 Å (Hung et al., Acta Crystallographica C, 1997; COD 2006288). The relaxed volume is 5.2% larger. In the measured cell, the relaxed fractional coordinates put every atom within 0.11 Å of its measured place."], "notes_on_the_results": {"notes": ["Relaxed Ba₃Zr₂S₇: space group P4_2/mnm, 48 atoms in the primitive cell, 27.68 Å³ per atom, 4.09 g/cm³", "Neighbours: Ba1 has 12 S at 3.27 to 3.95 Å [BaS₁₂ cuboctahedron]. Ba2 has 9 S (7 at 3.13 to 3.51 and 2 at 3.97 Å). Zr has 6 S (1 at 2.54, 3 at 2.55 and 2 at 2.60 Å) [ZrS₆ octahedron]. S1 and S3 have 2 Zr at 2.55 to 2.60 Å (160 to 164° apart) and 4 Ba (2 at 3.22 to 3.27 and 2 at 3.84 to 3.95 Å). S2 and S4 have 2 Zr at 2.55 to 2.60 Å (160 to 176° apart) and 4 Ba at 3.33 to 3.54 Å. S5 has 1 Zr at 2.54 Å and 5 Ba (1 at 3.13, 2 at 3.28 and 2 at 3.97 Å).", "Formation energy: −2.182 eV per atom, from bcc Ba (space group Im-3m), hcp Zr (space group P6_3/mmc) and orthorhombic S₈ (space group Fddd).", "Magnetism: no moments survive from a start with parallel spins.", "Band gap (LAK): 1.36 eV, indirect, from M to Γ. The least direct gap is 1.43 eV, at Γ."]}, "run_times": {"this_calculation": ["The learned potential PET-MAD, first guess at the structure, which DFT may not use (48 atoms): 22 s on 4 vCPUs (AMD EPYC).", "VASP, LAK single point, 2 runs (48 atoms): 11 min (9 k-points, spin-polarised, light settings) and 19 min (18 k-points) on 16 vCPUs (AMD EPYC).", "The learned potential PET-OMat, finite-difference Hessian to precondition DFT's relaxation (48 atoms): 13 s on 4 vCPUs (AMD EPYC).", "VASP, LAK relaxation (48 atoms, 9 k-points, 5 steps): 33 min on 16 vCPUs (AMD EPYC).", "VASP, LAK single point with band energies (48 atoms, 16 k-points, bands at 38 k-points): 88 min on 16 vCPUs (AMD EPYC).", "Together these used 40 vCPU-hours."]}}